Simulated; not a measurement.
{"formula": "Ti3Co2Pd", "space_group": "P4/mmm", "property": "plasma frequency and Fermi velocity", "method": {"name": "r²SCAN", "program": "The DFT code and BoltzTraP2 26.3.1", "known_error": "In our tests on 28 metals, its plasma frequencies missed the measured ones by 13% in the median and were mostly too high, most of all in the magnets Fe and FeSn, at 1.7 and 2.6 times the measured."}, "notes": ["BoltzTraP2 interpolated the bands from 338 irreducible k-points. The sums over the Fermi surface are at 300 K, without spin–orbit coupling. The plasma frequency is Drude's, unscreened. All electrons are taken to have one mean free path λ, which isn't calculated. Correlations that make electrons heavier are left out.", "These are the figures of the magnetic order that is given, and can change much with that order.", "The remaining notes are on the crystal's structure and ground state.", "r²SCAN puts the magnetic metals Cr, Fe and Co too low in energy beside many of their compounds, so one that has been made can seem unstable, most of all where that element is among its competing phases.", "r²SCAN can give a metal moments that are too large, or that the real one lacks, and can choose the wrong order."], "values": {"plasma_frequency_eV": 3.29, "rms_fermi_velocity_1e5_m_per_s": 2.91, "resistivity_times_mean_free_path_1e-16_ohm_m2": 14.5, "lowest_plasma_frequency_eV": 1.06, "highest_plasma_frequency_eV": 3.96, "resistivity_times_mean_free_path_along_best_axis_1e-16_ohm_m2": 10.1, "resistivity_times_mean_free_path_along_worst_axis_1e-16_ohm_m2": 106}, "structure": {"cell": {"a": 2.953, "c": 9.68}, "sites": [["Ti", "1a", 0, 0, 0], ["Ti", "2g", 0, 0, 0.3128], ["Co", "2h", 0.5, 0.5, 0.1539], ["Pd", "1d", 0.5, 0.5, 0.5]], "relaxed_in": "r²SCAN", "starting_structure": "a calculated one from the Alexandria database"}, "ground_state": {"method": "r²SCAN", "program": "dft", "energy_above_hull_meV_per_atom": 32, "magnetic_order": "antiferromagnetic"}, "notes_on_the_results": {"notes": ["The plasma frequency is 3.96 eV in the ab plane and 1.06 along c, with a root mean square of 3.29. On their own k-mesh, these sums have 0.69 states per eV and atom at the Fermi level.", "The resistivity times λ is 10.1 × 10⁻¹⁶ Ω m² in the ab plane and 106 along c, with a harmonic mean of 14.5."]}, "run_times": {"this_property": ["r²SCAN single point with band energies, 5 runs (12 atoms, 576 k-points, spin-polarised): from 22 s (bands at 63 k-points) to 60 s (bands at 320 k-points) on 16 vCPUs (AMD EPYC), summing to 3.2 min.", "BoltzTraP2, band interpolation and Boltzmann transport, 3 runs (12 atoms, 20 bands): from 7 s (63 irreducible k-points) to 10 s (338 irreducible k-points) on 4 vCPUs (AMD EPYC), summing to 26 s.", "Together these used 53 vCPU-minutes."]}}